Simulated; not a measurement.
{"formula": "Ba3CaSb2O9", "space_group": "C2/c", "property": "refractive index and optical absorption", "method": {"name": "r²SCAN by independent particles, moved to HSE06's gap, without excitons, local fields, phonons or spin–orbit coupling", "program": "dft", "known_error": "In our tests on 54 crystals with direct gaps over 1.2 eV, it missed the refractive index measured below the gap by 3% on average, while Abbe numbers were about a quarter too high, and absorption near the edge was often only half the measured."}, "notes": ["If p, d or f levels of Sb form a band edge, spin–orbit coupling mixes them, which can brighten a weak or forbidden transition, though not one that parity forbids, and can shrink the spread between polarisations.", "The remaining notes are on the crystal's structure and ground state.", "The gap in r²SCAN is typically 20 to 30% too narrow, by our tests."], "values": {"refractive_index_at_long_wavelengths": 1.87, "electronic_permittivity": 3.5, "refractive_index_at_589_nm": 1.9, "refractive_index_at_589_nm_by_polarisation": {"along b": 1.89, "at 9° from a": 1.89, "nearly perpendicular to the ab plane": 1.91}, "birefringence_at_long_wavelengths": 0.017, "birefringence_at_589_nm": 0.018, "abbe_number": 46, "onset_of_direct_absorption_at_1_per_μm_eV": 5.7, "onset_above_band_gap_eV": 0.44, "onset_of_direct_absorption_at_10_per_μm_eV": 6.2, "direct_absorption_at_589_nm_per_μm": 0, "efficiency_of_an_ideal_solar_cell_0.5_μm_thick_by_direct_absorption_percent": 0.0}, "structure": {"cell": {"a": 6.023, "b": 10.402, "c": 14.898, "beta": 92.04}, "sites": [["Ba", "4e", 0, 0.0066, 0.25], ["Ba", "8f", 0.0094, 0.3331, 0.5917], ["Ca", "4a", 0, 0, 0], ["Sb", "8f", 0.0201, 0.3339, 0.1544], ["O", "4e", 0, 0.4803, 0.25], ["O", "8f", 0.0448, 0.1729, 0.0914], ["O", "8f", 0.1939, 0.4111, 0.4285], ["O", "8f", 0.2165, 0.2624, 0.2632], ["O", "8f", 0.2217, 0.0888, 0.8964]], "relaxed_in": "r²SCAN", "starting_structure": "a measured one from the Crystallography Open Database"}, "ground_state": {"method": "r²SCAN", "program": "dft", "energy_above_hull_meV_per_atom": 0, "magnetic_order": "none"}, "notes_on_the_results": {"notes": ["Every transition is moved up by 1.01 eV, which makes the least direct gap 5.25 eV, as in HSE06. That is also its band gap.", "The transition across r²SCAN's least direct gap, at Γ, is forbidden or nearly so: its Kane energy 2|p|²/m is under 0.01 eV. The first transition at that point whose mean Kane energy is 1 eV or more lies 0.51 eV higher.", "Direct absorption that is under 1 per μm, but can still matter in a thick piece, begins at the least direct gap of 5.25 eV.", "Some polarisation reaches 1 per μm at 5.63 eV, and at 5.75 eV all of them do, a spread of 0.12 eV. The first polarisation lies at 22° from a and the last at 18° from c, 88° apart.", "Up to 12 eV, the mean ε₂, smoothed, has peaks of 3.1 at 7.0 eV, 5.9 at 9.5 eV and 5.0 at 10.7 eV.", "The onsets share the error of HSE06's gap. In our tests on crystals other than halides to which it gave 4 to 6 eV, HSE06 missed 14 measured band gaps by 0.4 eV on average, nearly always too narrow, and 28 edges of absorption by as much, either way."]}, "run_times": {"this_property": ["HSE06 single point with band energies (30 atoms, 12 k-points, bands at 2 k-points): 34 s on 16 vCPUs (AMD EPYC).", "r²SCAN single point with independent-particle optics, 2 runs (30 atoms, 42 k-points): 14 s (1 k-point for the optics, 94 empty bands) and 8.1 min (137 empty bands) on 16 vCPUs (AMD EPYC).", "Together these used 2.4 vCPU-hours."]}}